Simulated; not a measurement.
{"formula": "Sr6CuZn", "space_group": "Amm2", "property": "electric field gradients and quadrupole couplings", "method": {"name": "r²SCAN", "program": "dft", "known_error": "These runs use the DFT code's usual PAW data, as the ground state did."}, "notes": ["The gradients are for atoms at rest. Vzz is the tensor's principal value of largest size. A coupling is the size of eQVzz/h, for the isotope's tabulated quadrupole moment Q (Stone, IAEA, INDC(NDS)-0833, 2021). A site's number counts its element's sites in the structure's order.", "The gradients are those of the magnetic state, whose order, uneven filling of the orbitals or slight distortion can give a site a gradient or an asymmetry that the structure's symmetry forbids. Where it makes a site's atoms differ, the largest is given. An NQR line leaves out the hyperfine field of that order, which would split it.", "The remaining notes are on the crystal's structure and ground state.", "r²SCAN can give a metal moments that are too large, or that the real one lacks, and can choose the wrong order."], "caution": "Some of these results are doubtful; see the notes after them.", "values": {"sites": {"Sr1": {"Vzz_1e21_V_per_m2": -1.16, "asymmetry": 0.51, "isotope": "87Sr", "quadrupole_coupling_size_MHz": 8.57, "highest_NQR_line_MHz": 1.4}, "Sr2": {"Vzz_1e21_V_per_m2": -0.39, "asymmetry": 0.44, "isotope": "87Sr", "quadrupole_coupling_size_MHz": 2.87, "highest_NQR_line_MHz": 0.471}, "Sr3": {"Vzz_1e21_V_per_m2": 3.9, "asymmetry": 0.9, "isotope": "87Sr", "quadrupole_coupling_size_MHz": 28.7, "highest_NQR_line_MHz": 4.46}, "Sr4": {"Vzz_1e21_V_per_m2": -3.65, "asymmetry": 1.0, "isotope": "87Sr", "quadrupole_coupling_size_MHz": 26.9, "highest_NQR_line_MHz": 4.1}, "Cu": {"Vzz_1e21_V_per_m2": -3.15, "asymmetry": 0.88, "Vzz_axis": "along a", "isotope": "63Cu", "quadrupole_coupling_size_MHz": 16.8, "highest_NQR_line_MHz": 9.4}, "Zn": {"Vzz_1e21_V_per_m2": -4.66, "asymmetry": 0.62, "isotope": "67Zn", "quadrupole_coupling_size_MHz": 13.7, "highest_NQR_line_MHz": 3.87}}}, "structure": {"cell": {"a": 4.318, "b": 11.614, "c": 14.659}, "sites": [["Sr", "2a", 0, 0, 0], ["Sr", "2b", 0.5, 0, 0.2435], ["Sr", "4d", 0, 0.1837, 0.7516], ["Sr", "4e", 0.5, 0.1774, 0.4991], ["Cu", "2a", 0, 0, 0.5923], ["Zn", "2b", 0.5, 0, 0.6683]], "relaxed_in": "r²SCAN", "starting_structure": "a calculated one from the Alexandria database"}, "ground_state": {"method": "r²SCAN", "program": "dft", "energy_above_hull_meV_per_atom": null, "magnetic_order": "ferrimagnetic"}, "notes_on_the_results": {"notes": ["At Sr1, Sr2, Sr3, Sr4 and Zn, a coarser mesh of k-points may change the gradient by up to a quarter, or by 0.04 × 10²¹ V/m² where it is small.", "Where the asymmetry is near 1, Vzz's sign and axis say little.", "The remaining notes are on the crystal's structure and ground state.", "We don't give the energy above the hull, which is in doubt."]}, "run_times": {"this_property": ["r²SCAN single point with electric field gradients (8 atoms, 1,078 k-points, spin-polarised): 12 min on 16 vCPUs (Intel Xeon).", "r²SCAN single point with electric field gradients on a coarser k-mesh as a check (8 atoms, 528 k-points, spin-polarised): 9.0 min on 4 vCPUs (Intel Xeon).", "Together these used 3.9 vCPU-hours."]}}